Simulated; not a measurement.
{"formula": "Ba3Ti4Nb4O21", "space_group": "C2/c", "property": "relaxed structure and formation energy", "method": {"name": "r²SCAN", "program": "dft", "known_error": "On oxides and halides in our tests, it missed measured formation enthalpies by 0.07 eV per atom and volumes by 1% on average. Its competing phases and elements may have used any of our builds. Put on one zero, their energies agreed within 0.13 meV per atom in nine of ten, but about one magnetic run in fifty ended in another state."}, "notes": ["A learned potential took the relaxation's first steps, and DFT finished it. No distortion of lower symmetry was looked for, except any that an order of spins or orbitals brings, so the crystal may be unstable against one.", "The hull is built from a list of measured and predicted phases of these elements, in the same method. Most of those were relaxed by a learned potential and then loosely by DFT, which in a few left the potential's cell as it was.", "In our tests the cohesive energies of 22 transition metals missed by 0.4 eV per atom on average, and a compound carries its elements' errors in proportion.", "A label such as Ba1 counts that element's sites, in the structure's order.", "The formation energy is relative to bcc Ba, ω-Ti (lower in r²SCAN than its usual form), bcc Nb and O₂ molecules.", "Our list of phases has no other structure of this formula, so none was compared.", "The gap in r²SCAN is typically 20 to 30% too narrow, by our tests."], "structure": {"cell": {"a": 15.638, "b": 9.089, "c": 11.765, "beta": 90.08}, "sites": [["Ba", "4e", 0, 0.0884, 0.25], ["Ba", "8f", 0.1995, 0.2961, 0.75], ["Ti", "8f", 0.002, 0.2564, 0.5951], ["Ti", "8f", 0.1231, 0.3811, 0.4089], ["Nb", "8f", 0.12, 0.3722, 0.0958], ["Nb", "8f", 0.1646, 0.0077, 0.4968], ["O", "4e", 0, 0.7092, 0.25], ["O", "8f", 0.0008, 0.2934, 0.4258], ["O", "8f", 0.083, 0.1034, 0.9045], ["O", "8f", 0.086, 0.1052, 0.6028], ["O", "8f", 0.1004, 0.3987, 0.9265], ["O", "8f", 0.1002, 0.4028, 0.252], ["O", "8f", 0.1017, 0.3977, 0.573], ["O", "8f", 0.1563, 0.175, 0.3979], ["O", "8f", 0.1567, 0.1725, 0.1061], ["O", "8f", 0.2392, 0.4268, 0.4015], ["O", "8f", 0.2413, 0.4259, 0.1005]], "relaxed_in": "r²SCAN", "before_relaxation": {"source": "a guess, made by putting other elements into another crystal's structure, and relaxing or resizing it with learned potentials", "space_group": "C2/c", "cell": {"a": 15.659, "b": 9.102, "c": 11.768, "beta": 90.15}, "sites": [["Ba", "4e", 0, 0.0872, 0.25], ["Ba", "8f", 0.1998, 0.2955, 0.7504], ["Ti", "8f", 0.0046, 0.2574, 0.5952], ["Ti", "8f", 0.1254, 0.3854, 0.4088], ["Nb", "8f", 0.1187, 0.3695, 0.0959], ["Nb", "8f", 0.1642, 0.0071, 0.4923], ["O", "4e", 0, 0.7077, 0.25], ["O", "8f", 0.0008, 0.2949, 0.4253], ["O", "8f", 0.0831, 0.104, 0.904], ["O", "8f", 0.0853, 0.1054, 0.6016], ["O", "8f", 0.1012, 0.3982, 0.9265], ["O", "8f", 0.101, 0.4046, 0.2521], ["O", "8f", 0.1019, 0.3974, 0.5729], ["O", "8f", 0.1558, 0.1759, 0.3979], ["O", "8f", 0.1566, 0.1725, 0.106], ["O", "8f", 0.24, 0.4266, 0.4007], ["O", "8f", 0.2411, 0.4265, 0.0991]]}}, "values": {"formation_energy_eV_per_atom": -3.235, "energy_above_hull_meV_per_atom": 0, "cohesive_energy_eV_per_atom": 6.68, "band_gap_eV": 2.53, "gap_is_direct": true, "least_direct_gap_eV": 2.53, "density_g_per_cm3": 5.21, "volume_Å3_per_atom": 13.06, "magnetic_order": "none", "dimensions_of_bonding": 3, "is_polar": false, "nearest_neighbours_Å": {"Ti–O": 1.85, "Nb–O": 1.88, "Ba–O": 2.74}, "neighbours": {"Ba1 and Ba2": "12 O at 2.74 to 3.26 Å [more O from 3.45 Å]", "Ti1 and Ti2": "6 O at 1.85 to 2.08 Å [TiO₆ octahedron, uneven bonds, angles 77 to 102°]", "Nb1 and Nb2": "6 O at 1.88 to 2.13 Å [NbO₆ octahedron, uneven bonds, angles 75 to 103°]", "O1": "2 Ti at 1.85 Å (161° apart) and 2 Ba at 3.12 Å", "O2 and O7": "2 Ti at 1.97 to 2.08 Å, 1 Nb at 2.04 to 2.13 Å and 1 Ba at 2.74 to 2.78 Å", "O3, O4, O6, O8 and O10": "1 Ti at 1.86 to 1.95 Å, 1 Nb at 1.88 to 2.01 Å (Ti–O–Nb 137 to 155°) and 2 Ba at 2.81 to 3.26 Å", "O5": "1 Nb at 2.03 Å, 2 Ti at 2.04 and 2.07 Å and 1 Ba at 2.76 Å", "O9 and O11": "2 Nb at 1.91 to 2.09 Å (137 to 142° apart) and 2 Ba at 2.83 to 3.15 Å"}, "shortest_distances_of_other_pairs_Å": {"Ti–Ti": 3.11, "Ti–Nb": 3.13, "Ba–Ti": 3.6, "Ba–Nb": 3.67, "Nb–Nb": 3.71}, "lowest_mixture_of_other_formulas": [{"formula": "BaNb2O6", "space_group": "P2_1/c", "share_of_atoms": 0.422, "formation_energy_eV_per_atom": -3.121, "structure_is_from": "the Materials Project"}, {"formula": "Ba4Ti13O30", "space_group": "Cmce", "share_of_atoms": 0.367, "formation_energy_eV_per_atom": -3.389, "structure_is_from": "the Materials Project"}, {"formula": "Ba2Ti3Nb4O18", "space_group": "P2_1/c", "share_of_atoms": 0.211, "formation_energy_eV_per_atom": -3.192, "structure_is_from": "the Materials Project"}], "energy_above_that_mixture_meV_per_atom": -1}, "notes_on_the_results": {"notes": ["Through its 12 O, Ba1 shares faces with 2 Ti and 2 Nb, edges with 4 Ba, 2 Ti and 4 Nb, and corners with 2 Ba and 2 Ti. Through its 12 O, Ba2 shares faces with 3 Ti and 1 Nb, edges with 4 Ba, 1 Ti and 5 Nb, and corners with 2 Ba, 1 Ti and 1 Nb. Through its 6 O, Ti1 shares faces with 2 Ba, edges with 1 Ba, 1 Ti and 1 Nb, and corners with 1 Ba, 2 Ti (Ti–O–Ti 137 to 161°) and 3 Nb. Through its 6 O, Ti2 shares faces with 2 Ba, edges with 1 Ba, 1 Ti and 1 Nb, and corners with 1 Ba, 1 Ti (Ti–O–Ti 137°) and 4 Nb. Through its 6 O, Nb1 shares faces with 2 Ba, edges with 1 Ba and 2 Ti, and corners with 1 Ba, 3 Ti and 2 Nb (Nb–O–Nb 137 to 142°). Through its 6 O, Nb2 shares edges with 6 Ba, and corners with 4 Ti and 2 Nb (Nb–O–Nb 137 to 142°).", "The relaxed crystal is itself among the listed phases, one built by analogy with a form of Ba₃Ti₄Ta₄O₂₁.", "No moments survive from a start with parallel spins.", "The band gap is direct, at Γ."]}, "run_times": {"relaxation_and_ground_state": ["The learned potential PET-MAD, first guess at the structure, which DFT may not use (64 atoms): 20 s on 4 vCPUs (AMD EPYC).", "r²SCAN single point, 2 runs (64 atoms): 25 s (18 k-points, spin-polarised) and 29 s (48 k-points) on 16 vCPUs (AMD EPYC).", "r²SCAN relaxation (64 atoms, 18 k-points, 7 steps): 44 s on 16 vCPUs (Intel Xeon).", "r²SCAN single point with band energies, 2 runs (64 atoms, 18 k-points): 29 s (bands at 5 k-points) and 42 s (bands at 38 k-points) on 16 vCPUs.", "Together these used 46 vCPU-minutes."]}}